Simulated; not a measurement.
{"what": "The least recoil energy that knocks Cu off a surface, as in sputtering and in the ion step of plasma atomic layer etching", "surface": "bare Cu(111), then modified (added Br: 12 in the cell, or 18.2 per nm²)", "kick": "It's given to the Cu atom, along the outward normal.", "series": "Other records change the material, its ending, the modifier, its coverage, the kicked atoms or the angle.", "method": "Born–Oppenheimer molecular dynamics in plane-wave PAW DFT, with r²SCAN in VASP, a cutoff of 400 eV and no dipole correction. It has a shifted 2×2 mesh, Gaussian smearing of 0.2 eV, whose free energy it follows, and the PAW files Br and Cu.", "search": "The kicked atoms are given one common velocity, and the rest start still, at 0 K. Velocity Verlet moves them on VASP's forces, with no thermostat and a time step that keeps each move under about 0.1 Å. As bonds stretch, the electrons are solved again from spin-polarised starts, and a lower state is taken. A trial near the threshold then goes back to about where that state became the lower. The energy that it still gains is added to the outward motion of the kicked atoms and their ligands. A trial ends once the leading atom has turned back, or has come clear, with whatever it carries, by 2.5 Å more than the covalent radii's sum and at least 4 Å, or by 0.8 Å less once it's over the whole slab and pulled by under 0.2 eV/Å. One that does neither in 1.6 ps or 700 steps, or that nears the slab's next image, counts as not leaving. One that is clear counts as leaving if it has energy to spare. That is its kinetic energy along the normal, less the binding that remains and the numerical drift of the total energy, of which a hot molecule, or one with atoms that weren't kicked, is charged only its rise's share. The binding comes from the slab and the fragment calculated apart, each neutral and as it stands. Kicks are tried until one that takes it off and one that doesn't lie within 6%. That assumes that a stronger kick never does less, which can fail where the atom runs into others or can take them with it.", "limits": "This is one site and one direction, and counts only the first flight. What leaves is taken to be neutral, and the electrons stay in their lowest state that was found. Their total spin is free to change, which a real flight may be too quick for, and would then cost more. There are no vibrations, which would spread the threshold, and no spin–orbit coupling, which would lower it for a heavy open-shell atom. It isn't the ion energy at which sputtering begins, since an ion passes on only part of its energy, and that has to be turned outwards.", "check_against_measurements": "Three thresholds in r²SCAN were checked against electron-beam damage. A threshold's largest part is the energy to free an atom, which was checked by 24 elements' cohesive energies, without zero-point or spin–orbit terms. In r²SCAN those are a mean of 0.36 eV (6%) off, and the differences between elements 0.51 eV (25%), of which 94% have the right sign. The three thresholds meet the marks that were set beforehand, but those differences miss theirs, of 20%, so a comparison between elemental solids is rough. Cu's own cohesive energy is 3.86 eV, 10.7% over the measured one (Kittel, 2005). Its bonds to other elements weren't checked.", "slab": "Cu₆₀Br₁₂, over 66 Å². The slab was cut from the bulk crystal, with 5 atomic layers. The lowest 2 are held at the bulk's places. The modified layer is the lowest, in r²SCAN+rVV10 in our DFT code, of those that learned potentials proposed after 17,843 trial structures. A plasma leaves a layer that is less ordered, and often thicker. Its lattice is r²SCAN+rVV10's, from our DFT code. Its free atoms were relaxed in r²SCAN in VASP, to a largest force of 0.04 eV/Å.", "threshold_in_r²SCAN": {"no_threshold": "The search was stopped unfinished, for want of computing time. A kick of 7.357 eV took the Cu off, as Cu. One of 6.33 eV didn't."}, "the_kicked_atoms": {"about": "In r²SCAN, before the kick. Bonds are judged by distance, up to 1.25 times the covalent radii's sum, but none is counted between a compound's cations, and only one for an H on a non-metal. Bader's charges scatter by about 0.1 e between like atoms.", "kicked_mass_Da": 63.5, "depth_of_the_Cu_under_the_highest_atom_Å": 1.19, "bonds_to_the_rest_Å": {"Cu–Cu": [3.07], "Cu–Br": [2.31, 2.35, 2.4, 2.58]}, "Bader_charges_e": {"the_kicked_Cu": 0.64, "mean_of_the_atoms_that_hold_it": {"Br": -0.43, "Cu": 0.57}}}, "trials_in_r²SCAN": [{"kick_eV": 6.33, "outcome": "the Cu turned back", "after_fs": 803, "steps_calculated": 212, "highest_rise_Å": 6.84, "drift_of_the_total_energy_%_of_the_kick": -3.5}, {"kick_eV": 7.357, "outcome": "Cu leaves", "after_fs": 158, "steps_calculated": 122, "highest_rise_Å": 5.3, "kinetic_energy_along_the_normal_eV": 1.68, "binding_that_remains_eV": 0.26, "spare_eV": 1.48, "drift_of_the_total_energy_%_of_the_kick": -0.8}], "the_slowest_flight_that_left": {"about": "In r²SCAN, after the kick of 7.357 eV. The rise, the kinetic energy and the pull are along the normal, for the centre of mass of the kicked atoms with any ligands that hung on them, less any that have broken away. Their moment is that within the PAW spheres, which hold only part of it.", "columns": ["fs", "rise_Å", "kinetic_energy_eV", "the_cell's_potential_energy_eV", "pull_back_eV_per_Å", "moment_μB"], "rows": [[10.64, 0.5, 7.21, 0.18, 0.41, 0.0], [22.27, 1.04, 6.85, 0.58, 0.96, 0.0], [34.24, 1.58, 6.31, 1.04, 1.32, 0.06], [44.72, 2.02, 5.58, 1.7, 1.87, 0.03], [58.3, 2.56, 4.58, 2.62, 1.97, 0.0], [73.48, 3.09, 3.56, 3.48, 1.7, 0.01], [87.69, 3.53, 2.86, 4.08, 1.42, 0.06], [106.79, 4.06, 2.32, 4.52, 0.83, 0.16], [124.16, 4.5, 1.99, 4.73, 0.55, 0.2], [146.52, 5.04, 1.75, 4.88, 0.43, 0.25]], "hardest_pull_eV_per_Å": 2.0, "at_a_rise_of_Å": 2.73, "as_Cu_comes_clear": {"angle_from_the_normal_deg": 8, "kinetic_energy_of_its_sideways_motion_eV": 0.04, "kinetic_energy_of_the_slab_eV": 0.65, "largest_move_of_an_atom_of_the_slab_Å": 0.91}}, "tests_of_the_method": {"The frozen removal energy in r²SCAN on a shifted 4×4 mesh": {"eV": 5.02, "difference_eV": -0.02, "difference_%": -0.4}}, "structure": {"about": "In Å, with atoms counted from 0.", "cell": [[8.721, 0.0, 0.0], [-4.36, 7.553, 0.0], [0.0, 0.0, 28.1]], "symbols": ["Cu", "Cu", "Cu", "Cu", "Cu", "Cu", "Cu", "Cu", "Cu", "Cu", "Cu", "Cu", "Cu", "Cu", "Cu", "Cu", "Cu", "Cu", "Cu", "Cu", "Cu", "Cu", "Cu", "Cu", "Cu", "Cu", "Cu", "Cu", "Cu", "Cu", "Cu", "Cu", "Cu", "Cu", "Cu", "Cu", "Cu", "Cu", "Cu", "Cu", "Cu", "Cu", "Br", "Br", "Cu", "Cu", "Cu", "Cu", "Cu", "Cu", "Cu", "Cu", "Cu", "Cu", "Cu", "Cu", "Cu", "Cu", "Cu", "Cu", "Cu", "Cu", "Br", "Br", "Br", "Br", "Br", "Br", "Br", "Br", "Br", "Br"], "positions": [[-1.454, 2.518, 2.0], [-1.454, 5.035, 2.0], [-3.634, 6.294, 2.0], [0.727, 1.259, 2.0], [0.727, 3.776, 2.0], [2.907, 0.0, 2.0], [2.907, 2.518, 2.0], [2.907, 5.035, 2.0], [0.727, 6.294, 2.0], [5.087, 1.259, 2.0], [5.087, 3.776, 2.0], [7.267, 0.0, 2.0], [-0.727, 1.259, 4.056], [-0.727, 3.776, 4.056], [-2.907, 5.035, 4.056], [1.454, 0.0, 4.056], [1.454, 2.518, 4.056], [-0.727, 6.294, 4.056], [3.634, 1.259, 4.056], [3.634, 3.776, 4.056], [1.454, 5.035, 4.056], [5.814, 0.0, 4.056], [5.814, 2.518, 4.056], [3.634, 6.294, 4.056], [0.0, -0.015, 6.09], [-0.016, 2.505, 6.102], [2.182, 1.257, 6.121], [4.36, 0.002, 6.122], [4.367, 2.518, 6.137], [6.539, 1.263, 6.117], [-3.63, 6.244, 8.154], [0.712, 1.259, 8.125], [2.899, -0.016, 8.17], [0.731, 6.265, 8.137], [5.096, 1.277, 8.19], [7.284, -0.015, 8.131], [-2.835, 5.002, 10.433], [1.275, -0.013, 10.15], [-1.325, 9.666, 14.953], [0.731, 7.389, 14.866], [5.918, -0.006, 10.158], [3.637, 6.141, 10.129], [5.512, -5.279, 11.233], [0.854, 9.567, 15.962], [-2.196, 3.773, 6.128], [-2.176, 6.287, 6.126], [-0.01, 5.037, 6.119], [2.17, 3.764, 6.107], [2.184, 6.281, 6.11], [4.364, 5.024, 6.116], [-5.826, 10.082, 8.219], [-1.461, 5.019, 8.226], [0.71, 3.759, 8.131], [-1.452, 10.068, 8.186], [2.883, 4.965, 8.15], [5.066, 3.778, 8.337], [-5.128, 8.813, 10.215], [-0.598, 3.85, 10.241], [-3.908, 12.43, 15.376], [1.57, 11.301, 14.345], [3.558, 3.629, 10.411], [1.453, 10.086, 10.327], [3.921, 3.426, 12.913], [3.061, 12.057, 12.506], [1.597, 5.345, 11.138], [-6.112, 12.497, 16.144], [-3.928, 6.56, 12.207], [-1.875, 13.576, 15.401], [3.599, 0.21, 10.552], [2.117, 8.735, 12.3], [-1.325, 7.563, 13.896], [-3.552, 10.089, 15.384]], "held_atoms": [0, 1, 2, 3, 4, 5, 6, 7, 8, 9, 10, 11, 12, 13, 14, 15, 16, 17, 18, 19, 20, 21, 22, 23], "kicked_atoms": [38], "direction_of_the_kick": [0, 0, 1], "moves_of_over_0.2_Å_by_the_end_of_the_trial_at_7.357_eV": {"Cu 38": [-0.47, 0.01, 5.3], "Cu 39": [-0.03, 0.17, 0.2], "Br 43": [-0.09, -0.12, 0.4], "Cu 58": [0.04, -0.24, 0.09], "Cu 59": [-0.23, -0.06, 0.1], "Br 70": [0.01, 0.29, 0.19], "Br 71": [0.52, 0.09, 0.74]}}, "run_times": ["r²SCAN relaxation in VASP, 2 runs (72 atoms): 1,154 to 4,099 s each on 32 vCPUs (AMD EPYC, Intel Xeon).", "single point in VASP (r²SCAN), 5 runs (71 to 72 atoms): 787 to 2,658 s each on 32 vCPUs (AMD EPYC, Intel Xeon).", "single points of a free atom or molecule in VASP, in several spin states (r²SCAN) (1 atoms): 79 s on 16 vCPUs (AMD EPYC).", "a leg of a r²SCAN trajectory in VASP, 19 runs (72 atoms): 4,574 to 26,852 s each on 32 vCPUs (AMD EPYC, Intel Xeon).", "single points in VASP (r²SCAN, r²SCAN+rVV10, PBEsol, RPBE), 2 runs (71 to 72 atoms): 817 to 2,665 s each on 32 vCPUs (Intel Xeon).", "single points of a free atom or molecule in VASP, in several spin states (r²SCAN, r²SCAN+rVV10, PBEsol, RPBE) (1 atoms): 105 s on 16 vCPUs (AMD EPYC).", "r²SCAN single point in VASP, with Bader's charges by critic2 (72 atoms): 877 s on 32 vCPUs (AMD EPYC)."]}